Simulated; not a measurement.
{"formula": "Sr2PbCdCl8", "space_group": "P2/m", "property": "refractive index and optical absorption", "method": {"name": "r²SCAN with spin–orbit coupling, by independent particles, with the shift that would give HSE06's gap without the coupling, and without excitons, local fields or phonons", "program": "dft", "known_error": "In our tests it missed 15 measured gaps of compounds of Tl, Pb or Bi by 0.4 eV on average, mostly too low, and eight refractive indices were 4% too high."}, "notes": ["Each transition is smeared by 0.1 eV, which limits how well an onset is placed.", "In our tests on five halides of Tl or Pb, HSE06's gap with the coupling was 0.4 to 1.0 eV narrower than the measured one.", "The remaining notes are on the crystal's structure and ground state.", "Without spin–orbit coupling, the gap in r²SCAN+rVV10 of a halide of Tl or Pb is typically about 10% too narrow.", "With spin–orbit coupling a gap in r²SCAN+rVV10 is usually too narrow, so it needn't be nearer the real one than the gap without."], "structure": {"cell": {"a": 6.376, "b": 8.621, "c": 6.487, "beta": 90.48}, "sites": [["Sr", "2i", 0, 0.258, 0], ["Pb", "1g", 0.5, 0, 0.5], ["Cd", "1h", 0.5, 0.5, 0.5], ["Cl", "2m", 0.2478, 0, 0.136], ["Cl", "2n", 0.2619, 0.5, 0.1647], ["Cl", "4o", 0.2656, 0.2698, 0.6409]], "relaxed_in": "r²SCAN+rVV10", "starting_structure": "a calculated one from the Alexandria database"}, "values": {"refractive_index_at_long_wavelengths": 1.8, "electronic_permittivity": 3.23, "refractive_index_at_589_nm": 1.84, "refractive_index_at_589_nm_by_polarisation": {"at 45° from c": 1.8, "at 45° from a": 1.84, "along b": 1.88}, "birefringence_at_long_wavelengths": 0.07, "birefringence_at_589_nm": 0.078, "abbe_number": 27, "onset_of_direct_absorption_at_1_per_μm_eV": 4.5, "onset_above_band_gap_eV": 0.19, "onset_of_direct_absorption_at_10_per_μm_eV": 4.57, "direct_absorption_at_589_nm_per_μm": 0, "efficiency_of_an_ideal_solar_cell_0.5_μm_thick_by_direct_absorption_percent": 0.0}, "ground_state": {"method": "r²SCAN+rVV10", "program": "dft", "energy_above_hull_meV_per_atom": 72, "magnetic_order": "none"}, "notes_on_the_results": {"notes": ["Every transition is moved up by 0.59 eV, which without the coupling would make the least direct gap 5.06 eV, as in HSE06. The coupling narrows r²SCAN's least direct gap by 0.57 eV, to 3.91 eV, which the shift makes 4.50 eV. It narrows r²SCAN's band gap by 0.56 eV, and the same change turns the 4.88 eV in HSE06 into 4.31 eV.", "All polarisations reach 1 per μm together, at 4.50 eV.", "Up to 11 eV, the mean ε₂, smoothed by 0.1 eV, has peaks of 1.8 at 4.8 eV, 2.6 at 6.2 eV and 3.6 at 7.9 eV.", "Without the coupling, by the same functional and shift, absorption would reach 1 per μm at 5.11 eV, which is 0.23 eV above its band gap of 4.88 eV; the spread between polarisations would be 0.24 eV; the index at 589 nm would be 1.82; the Abbe number would be 30.8; a film's efficiency would be 0.0%."]}, "run_times": {"this_property": ["r²SCAN single point, 2 runs (12 atoms): 7 s (36 k-points) and 15 s (96 k-points) on 4 vCPUs (Intel Xeon).", "r²SCAN single point with band energies (12 atoms, 36 k-points, bands at 89 k-points): 17 s on 16 vCPUs (Intel Xeon).", "r²SCAN single point with band energies, 2 runs (12 atoms, 36 k-points): 14 s (bands at 10 k-points) and 20 s (bands at 31 k-points) on 4 vCPUs (Intel Xeon).", "HSE06 single point with band energies (12 atoms, 16 k-points, bands at 5 k-points): 11 s on 16 vCPUs (Intel Xeon).", "r²SCAN+SOC single point with band energies (12 atoms, 36 k-points, with a search for the band edges over many further k-points): 26 s on 16 vCPUs (AMD EPYC).", "r²SCAN+SOC single point with independent-particle optics (12 atoms, 36 k-points, 972-point k-mesh for the optics, 256 bands): 11 min on 16 vCPUs (Intel Xeon).", "r²SCAN single point with independent-particle optics (12 atoms, 36 k-points, 972-point k-mesh for the optics, 128 bands): 2.7 min on 16 vCPUs (Intel Xeon).", "r²SCAN single point with independent-particle optics (12 atoms, 54 k-points, 128 bands, k·p interpolation between the k-points): 85 s on 4 vCPUs (Intel Xeon).", "Together these used 4.0 vCPU-hours."]}}